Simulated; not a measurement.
{"material": "Pb(001) on Zr-ended ZrB₂(0001) (aluminium diboride structure)", "family": "metal films on borides", "design": {"metal": "Pb(001)", "substrate": "ZrB2(0001):Zr"}, "interface": "Pb(001) on Zr-ended ZrB₂(0001) (aluminium diboride structure)", "metal_structure": "fcc", "model": "A clean film on a clean face, at 0 K. It is strained to a common cell with at least six of its atoms to a layer, and never to a smaller one or a multiple of that, even where the two lattices match, so it usually meets the face at many different sites. The work of adhesion is the work to part them, or twice the metal's surface energy if that is less. The contact angle follows from it by the Young–Dupré equation.", "method": "r²SCAN+rVV10 with PAW at 450 eV, in the DFT code. The learned potential PET-MAD searched for the face's reconstruction and the film's placing, and DFT relaxed the lowest that it found, with the ceramic's lower half held and the film's outer layers rigid. There is no dipole correction. Each material's crystal and surface energy, and an insulator's band edges, were calculated once beforehand, and aren't among this design's timed runs.", "check_against_measurements": {"summary": "The work of adhesion was compared with published wetting, mostly read at second hand (Samsonov 1973, Passerone 2006 and 2007, and others). Nearly all is of liquid drops, whose works were divided by 0.78, the median ratio of the liquids' measured tensions to the calculated surface energies. On 18 pairs, changes were 1.21 J/m² off, against 1.36 for predicting none. All 18 were calculated to wet fully, though 13 were measured at over 90°, perhaps on oxidised faces. Each value is then twice the metal's surface energy, whatever the substrate. With one disputed pair, Cu on TiB₂, the method is no better than predicting no change. The height is unchecked. Those pairs are all on TiB₂, ZrB₂ and HfB₂, so the other borides are unchecked, as are films of Sb, Bi and compounds.", "properties": {"work of adhesion": {"bar": "missed, with an error in a change of 1.21 J/m² where at most 0.45 was allowed, and 55% of signs right where 80% were needed", "least_change_taken_as_resolved": "1.3 J/m²"}}}, "caution": "Some of these results are doubtful; see the notes after them.", "work_of_adhesion_J_per_m2": 0.93, "work_to_part_J_per_m2": 2.42, "work_to_part_before_sides_relax_J_per_m2": 2.62, "work_to_part_by_PET_MAD_J_per_m2": 2.02, "given_back_as_sides_relax_J_per_m2": {"film": 0.19, "ceramic": 0.01}, "contact_angle_degrees": 0, "metal_surface_energy_J_per_m2": 0.47, "ceramic_surface_energy_mean_of_both_faces_J_per_m2": 4.35, "first_layer_above_highest_ceramic_atom_angstrom": 2.53, "first_layer_to_nearest_ceramic_atom": {"Pb–B": {"least_angstrom": 4.21, "mean_angstrom": 4.32, "film_atoms": 10, "film_atoms_near_the_least": 10, "near_means_within_angstrom": 0.35}, "Pb–Zr": {"least_angstrom": 2.93, "mean_angstrom": 3.02, "film_atoms": 10, "film_atoms_near_the_least": 10, "near_means_within_angstrom": 0.35}}, "in_the_top_angstrom_of_a_cell_of_the_bare_face": "1 Zr", "area_angstrom2": 130.0, "film_principal_strains": [0.0494, 0.0098], "angle_as_laid_between_film_shortest_in_plane_bond_and_face_shortest_repeat_degrees": 4.3, "k_mesh": [2, 2, 1], "structure_relaxed_by_PET_MAD": {"cell_angstrom": [[-11.074, -2.74, 0.0], [3.164, -10.96, 0.0], [0.0, 0.0, 29.764]], "elements": ["B", "B", "B", "B", "B", "B", "B", "B", "B", "B", "B", "B", "B", "B", "B", "B", "B", "B", "B", "B", "B", "B", "B", "B", "B", "B", "B", "B", "B", "B", "Zr", "Zr", "Zr", "Zr", "Zr", "Zr", "Zr", "Zr", "Zr", "Zr", "Zr", "Zr", "Zr", "Zr", "Zr", "B", "B", "B", "B", "B", "B", "B", "B", "B", "B", "B", "B", "B", "B", "B", "B", "B", "B", "B", "B", "B", "B", "B", "B", "B", "B", "B", "B", "B", "B", "Zr", "Zr", "Zr", "Zr", "Zr", "Zr", "Zr", "Zr", "Zr", "Zr", "Zr", "Zr", "Zr", "Zr", "Zr", "B", "B", "B", "B", "B", "B", "B", "B", "B", "B", "B", "B", "B", "B", "B", "B", "B", "B", "B", "B", "B", "B", "B", "B", "B", "B", "B", "B", "B", "B", "Zr", "Zr", "Zr", "Zr", "Zr", "Zr", "Zr", "Zr", "Zr", "Zr", "Zr", "Zr", "Zr", "Zr", "Zr", "Pb", "Pb", "Pb", "Pb", "Pb", "Pb", "Pb", "Pb", "Pb", "Pb", "Pb", "Pb", "Pb", "Pb", "Pb", "Pb", "Pb", "Pb", "Pb", "Pb", "Pb", "Pb", "Pb", "Pb", "Pb", "Pb", "Pb", "Pb", "Pb", "Pb", "Pb", "Pb", "Pb", "Pb", "Pb", "Pb", "Pb", "Pb", "Pb", "Pb"], "positions_angstrom": [[-6.327, -9.134, 5.5], [-7.909, -6.393, 5.5], [-9.491, -3.653, 5.5], [-3.163, -9.134, 5.5], [-4.745, -6.393, 5.5], [-6.327, -3.653, 5.5], [-4.745, -11.874, 5.5], [0.001, -9.134, 5.5], [-1.581, -6.394, 5.5], [-3.163, -3.653, 5.5], [-1.581, -11.874, 5.5], [1.583, -6.394, 5.5], [0.001, -3.653, 5.5], [-1.581, -0.913, 5.5], [-7.909, -11.874, 5.5], [-4.746, -10.046, 5.5], [-6.328, -7.306, 5.5], [-7.91, -4.566, 5.5], [-1.583, -10.046, 5.5], [-3.165, -7.306, 5.5], [-4.747, -4.566, 5.5], [-6.328, -1.826, 5.5], [1.581, -10.046, 5.5], [-0.001, -7.306, 5.5], [-1.583, -4.566, 5.5], [-3.165, -1.826, 5.5], [-7.91, -10.046, 5.5], [-9.492, -7.306, 5.5], [-0.001, -1.826, 5.5], [-6.328, -12.786, 5.5], [-6.328, -10.96, 7.142], [-7.91, -8.22, 7.142], [-9.492, -5.48, 7.142], [-3.164, -10.96, 7.142], [-4.746, -8.22, 7.142], [-6.328, -5.48, 7.142], [-7.91, -2.74, 7.142], [0.0, -10.96, 7.142], [-1.582, -8.22, 7.142], [-3.164, -5.48, 7.142], [-4.746, -2.74, 7.142], [1.582, -8.22, 7.142], [0.0, -5.48, 7.142], [-1.582, -2.74, 7.142], [-7.91, -13.7, 7.142], [-6.328, -9.134, 8.954], [-7.91, -6.394, 8.954], [-9.492, -3.653, 8.954], [-3.164, -9.134, 8.954], [-4.746, -6.394, 8.954], [-6.328, -3.653, 8.954], [-4.746, -11.874, 8.954], [0.0, -9.134, 8.954], [-1.582, -6.394, 8.954], [-3.164, -3.653, 8.954], [-1.582, -11.874, 8.954], [1.582, -6.394, 8.954], [0.0, -3.653, 8.954], [-1.582, -0.913, 8.954], [-7.91, -11.874, 8.954], [-4.746, -10.047, 8.954], [-6.328, -7.307, 8.954], [-7.91, -4.567, 8.954], [-1.582, -10.047, 8.954], [-3.164, -7.307, 8.954], [-4.746, -4.567, 8.954], [-6.328, -1.827, 8.954], [1.582, -10.047, 8.954], [0.0, -7.307, 8.954], [-1.582, -4.567, 8.954], [-3.164, -1.827, 8.954], [-7.91, -10.047, 8.954], [-9.492, -7.307, 8.954], [0.0, -1.827, 8.954], [-6.328, -12.787, 8.954], [-6.334, -10.957, 10.737], [-7.915, -8.219, 10.737], [-9.496, -5.478, 10.739], [-3.16, -10.958, 10.725], [-4.746, -8.218, 10.728], [-6.333, -5.48, 10.73], [-7.917, -2.738, 10.732], [0.009, -10.959, 10.739], [-1.575, -8.22, 10.734], [-3.161, -5.482, 10.728], [-4.742, -2.741, 10.726], [1.584, -8.22, 10.746], [0.002, -5.482, 10.742], [-1.578, -2.74, 10.74], [-0.002, 0.003, 10.743], [-6.33, -9.127, 12.503], [-7.916, -6.39, 12.51], [-9.5, -3.648, 12.521], [-3.156, -9.132, 12.49], [-4.747, -6.391, 12.492], [-6.331, -3.652, 12.488], [-4.742, -11.864, 12.488], [0.006, -9.14, 12.526], [-1.585, -6.405, 12.512], [-3.165, -3.669, 12.497], [-1.574, -11.88, 12.491], [1.584, -6.39, 12.528], [0.001, -3.655, 12.519], [-1.571, -0.913, 12.529], [-7.911, -11.867, 12.534], [-4.738, -10.04, 12.486], [-6.333, -7.3, 12.5], [-7.92, -4.561, 12.504], [-1.57, -10.05, 12.502], [-3.158, -7.308, 12.497], [-4.745, -4.572, 12.491], [-6.321, -1.825, 12.478], [1.586, -10.044, 12.538], [-0.001, -7.311, 12.526], [-1.587, -4.579, 12.508], [-3.158, -1.836, 12.502], [-7.908, -10.042, 12.525], [-9.489, -7.306, 12.52], [0.001, -1.819, 12.526], [-6.334, -12.778, 12.517], [-6.295, -10.937, 14.223], [-7.892, -8.214, 14.252], [-9.503, -5.48, 14.246], [-3.153, -10.961, 14.179], [-4.74, -8.209, 14.181], [-6.336, -5.468, 14.203], [-7.886, -2.717, 14.185], [-0.001, -10.995, 14.234], [-1.587, -8.246, 14.248], [-3.176, -5.498, 14.238], [-4.745, -2.751, 14.193], [1.578, -8.202, 14.26], [-0.009, -5.483, 14.232], [-1.598, -2.768, 14.217], [0.016, 0.021, 14.281], [-13.677, -20.444, 16.807], [-11.298, -17.458, 16.886], [-8.456, -15.479, 16.872], [-16.029, -17.787, 16.767], [-11.792, -23.09, 16.784], [-9.279, -20.356, 16.889], [-6.366, -18.622, 16.897], [-13.855, -15.218, 16.813], [-7.426, -23.394, 16.895], [-15.559, -24.522, 16.907], [-16.93, -19.114, 19.395], [-13.887, -17.123, 19.392], [-11.027, -15.009, 19.272], [-7.86, -13.408, 19.246], [-14.953, -22.066, 19.278], [-11.772, -20.052, 19.349], [-8.892, -18.055, 19.254], [-12.911, -25.131, 19.218], [-9.942, -23.078, 19.356], [-6.785, -21.314, 19.297], [-14.408, -19.577, 21.788], [-11.403, -17.659, 21.788], [-8.397, -15.741, 21.788], [-16.465, -16.563, 21.788], [-12.352, -22.591, 21.788], [-9.346, -20.673, 21.788], [-6.34, -18.755, 21.788], [-13.459, -14.645, 21.788], [-7.29, -23.687, 21.788], [-15.358, -24.509, 21.788], [-16.94, -19.029, 24.264], [-13.934, -17.111, 24.264], [-10.928, -15.193, 24.264], [-7.922, -13.275, 24.264], [-14.883, -22.043, 24.264], [-11.877, -20.125, 24.264], [-8.872, -18.207, 24.264], [-12.826, -25.057, 24.264], [-9.821, -23.139, 24.264], [-6.815, -21.221, 24.264]]}, "structure_relaxed_by_DFT": {"cell_angstrom": [[-11.074, -2.74, 0.0], [3.164, -10.96, 0.0], [0.0, 0.0, 29.764]], "elements": ["B", "B", "B", "B", "B", "B", "B", "B", "B", "B", "B", "B", "B", "B", "B", "B", "B", "B", "B", "B", "B", "B", "B", "B", "B", "B", "B", "B", "B", "B", "Zr", "Zr", "Zr", "Zr", "Zr", "Zr", "Zr", "Zr", "Zr", "Zr", "Zr", "Zr", "Zr", "Zr", "Zr", "B", "B", "B", "B", "B", "B", "B", "B", "B", "B", "B", "B", "B", "B", "B", "B", "B", "B", "B", "B", "B", "B", "B", "B", "B", "B", "B", "B", "B", "B", "Zr", "Zr", "Zr", "Zr", "Zr", "Zr", "Zr", "Zr", "Zr", "Zr", "Zr", "Zr", "Zr", "Zr", "Zr", "B", "B", "B", "B", "B", "B", "B", "B", "B", "B", "B", "B", "B", "B", "B", "B", "B", "B", "B", "B", "B", "B", "B", "B", "B", "B", "B", "B", "B", "B", "Zr", "Zr", "Zr", "Zr", "Zr", "Zr", "Zr", "Zr", "Zr", "Zr", "Zr", "Zr", "Zr", "Zr", "Zr", "Pb", "Pb", "Pb", "Pb", "Pb", "Pb", "Pb", "Pb", "Pb", "Pb", "Pb", "Pb", "Pb", "Pb", "Pb", "Pb", "Pb", "Pb", "Pb", "Pb", "Pb", "Pb", "Pb", "Pb", "Pb", "Pb", "Pb", "Pb", "Pb", "Pb", "Pb", "Pb", "Pb", "Pb", "Pb", "Pb", "Pb", "Pb", "Pb", "Pb"], "positions_angstrom": [[-6.327, -9.134, 5.5], [-7.909, -6.393, 5.5], [-9.491, -3.653, 5.5], [-3.163, -9.134, 5.5], [-4.745, -6.393, 5.5], [-6.327, -3.653, 5.5], [-4.745, -11.874, 5.5], [0.001, -9.134, 5.5], [-1.581, -6.394, 5.5], [-3.163, -3.653, 5.5], [-1.581, -11.874, 5.5], [1.583, -6.394, 5.5], [0.001, -3.653, 5.5], [-1.581, -0.913, 5.5], [-7.909, -11.874, 5.5], [-4.746, -10.046, 5.5], [-6.328, -7.306, 5.5], [-7.91, -4.566, 5.5], [-1.583, -10.046, 5.5], [-3.165, -7.306, 5.5], [-4.747, -4.566, 5.5], [-6.328, -1.826, 5.5], [1.581, -10.046, 5.5], [-0.001, -7.306, 5.5], [-1.583, -4.566, 5.5], [-3.165, -1.826, 5.5], [-7.91, -10.046, 5.5], [-9.492, -7.306, 5.5], [-0.001, -1.826, 5.5], [-6.328, -12.786, 5.5], [-6.328, -10.96, 7.142], [-7.91, -8.22, 7.142], [-9.492, -5.48, 7.142], [-3.164, -10.96, 7.142], [-4.746, -8.22, 7.142], [-6.328, -5.48, 7.142], [-7.91, -2.74, 7.142], [0.0, -10.96, 7.142], [-1.582, -8.22, 7.142], [-3.164, -5.48, 7.142], [-4.746, -2.74, 7.142], [1.582, -8.22, 7.142], [0.0, -5.48, 7.142], [-1.582, -2.74, 7.142], [-7.91, -13.7, 7.142], [-6.328, -9.134, 8.954], [-7.91, -6.394, 8.954], [-9.492, -3.653, 8.954], [-3.164, -9.134, 8.954], [-4.746, -6.394, 8.954], [-6.328, -3.653, 8.954], [-4.746, -11.874, 8.954], [0.0, -9.134, 8.954], [-1.582, -6.394, 8.954], [-3.164, -3.653, 8.954], [-1.582, -11.874, 8.954], [1.582, -6.394, 8.954], [0.0, -3.653, 8.954], [-1.582, -0.913, 8.954], [-7.91, -11.874, 8.954], [-4.746, -10.047, 8.954], [-6.328, -7.307, 8.954], [-7.91, -4.567, 8.954], [-1.582, -10.047, 8.954], [-3.164, -7.307, 8.954], [-4.746, -4.567, 8.954], [-6.328, -1.827, 8.954], [1.582, -10.047, 8.954], [0.0, -7.307, 8.954], [-1.582, -4.567, 8.954], [-3.164, -1.827, 8.954], [-7.91, -10.047, 8.954], [-9.492, -7.307, 8.954], [0.0, -1.827, 8.954], [-6.328, -12.787, 8.954], [-6.333, -10.959, 10.736], [-7.915, -8.22, 10.74], [-9.496, -5.48, 10.742], [-3.159, -10.961, 10.726], [-4.744, -8.22, 10.729], [-6.332, -5.482, 10.731], [-7.915, -2.74, 10.732], [0.007, -10.962, 10.739], [-1.574, -8.221, 10.738], [-3.159, -5.484, 10.733], [-4.742, -2.744, 10.728], [1.584, -8.222, 10.749], [0.003, -5.485, 10.746], [-1.577, -2.744, 10.741], [-0.001, 0.0, 10.745], [-6.327, -9.131, 12.496], [-7.915, -6.393, 12.509], [-9.5, -3.648, 12.516], [-3.153, -9.134, 12.482], [-4.744, -6.393, 12.484], [-6.333, -3.649, 12.481], [-4.742, -11.867, 12.479], [0.004, -9.142, 12.521], [-1.584, -6.406, 12.512], [-3.162, -3.671, 12.495], [-1.572, -11.885, 12.483], [1.587, -6.394, 12.526], [0.004, -3.658, 12.517], [-1.574, -0.915, 12.52], [-7.911, -11.868, 12.525], [-4.738, -10.043, 12.475], [-6.332, -7.305, 12.49], [-7.921, -4.561, 12.497], [-1.57, -10.056, 12.496], [-3.158, -7.313, 12.497], [-4.744, -4.575, 12.487], [-6.324, -1.829, 12.472], [1.585, -10.048, 12.528], [-0.001, -7.316, 12.525], [-1.584, -4.582, 12.509], [-3.157, -1.842, 12.496], [-7.908, -10.044, 12.519], [-9.487, -7.31, 12.521], [0.003, -1.823, 12.522], [-6.333, -12.78, 12.509], [-6.289, -10.945, 14.192], [-7.886, -8.224, 14.233], [-9.494, -5.475, 14.224], [-3.157, -10.966, 14.144], [-4.742, -8.215, 14.152], [-6.332, -5.469, 14.158], [-7.896, -2.714, 14.17], [-0.006, -11.0, 14.209], [-1.59, -8.249, 14.226], [-3.18, -5.499, 14.219], [-4.748, -2.758, 14.165], [1.579, -8.214, 14.242], [-0.006, -5.483, 14.208], [-1.588, -2.763, 14.195], [0.008, 0.015, 14.249], [-13.586, -20.461, 16.708], [-11.173, -17.34, 16.798], [-8.331, -15.519, 16.818], [-15.718, -17.978, 16.691], [-11.905, -23.225, 16.726], [-9.319, -20.328, 16.829], [-6.391, -18.581, 16.834], [-13.836, -15.227, 16.728], [-7.524, -23.373, 16.854], [-15.586, -24.606, 16.835], [-17.02, -19.06, 19.309], [-13.949, -16.967, 19.334], [-10.957, -15.015, 19.218], [-7.959, -13.443, 19.22], [-15.091, -21.962, 19.164], [-11.775, -19.946, 19.261], [-8.812, -18.211, 19.285], [-13.214, -24.89, 19.108], [-9.848, -22.973, 19.261], [-6.746, -21.338, 19.284], [-14.428, -19.546, 21.718], [-11.422, -17.627, 21.718], [-8.417, -15.709, 21.718], [-16.485, -16.531, 21.718], [-12.372, -22.56, 21.718], [-9.366, -20.642, 21.718], [-6.36, -18.723, 21.718], [-13.479, -14.613, 21.718], [-7.309, -23.656, 21.718], [-15.377, -24.478, 21.718], [-16.959, -18.997, 24.195], [-13.954, -17.079, 24.195], [-10.948, -15.161, 24.195], [-7.942, -13.243, 24.195], [-14.903, -22.012, 24.195], [-11.897, -20.094, 24.195], [-8.891, -18.175, 24.195], [-12.846, -25.026, 24.195], [-9.841, -23.108, 24.195], [-6.835, -21.19, 24.195]]}, "work_of_adhesion_is_capped": "The calculated work to part is larger than the metal's own work of cohesion, so the work of adhesion is the latter. The work to part is the interface's, and a margin of under about 0.1 J/m² doesn't settle which would break first.", "notes_on_the_results": {"known_limit": "The work to part is the strained film's, while the metal's surface energy is the unstrained one. The contact angle, the cap on the work of adhesion and any interface energy therefore mix the two, and may be biased where the strain changes the film's area by over 5%, as it does in this cell. The size of that bias wasn't calculated. ", "warnings": ["The first layer's atoms have moved sideways against one another by 0.7 Å in rms, so that layer has turned or rearranged under the rest of the film, and the results are for that structure. In PET-MAD this placing takes 2.02 J/m² to part, against a median of 2.01 for all 16."]}, "run_times": ["search of a film's placings with PET-MAD (175 atoms): 83 s on 16 vCPUs (AMD EPYC).", "r²SCAN+rVV10 relaxation of a slab, 5 runs (40 to 175 atoms): 43 to 705 s each on 16 vCPUs (Intel Xeon)."]}